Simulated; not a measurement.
{"formula": "Ti2GaC", "space_group": "R3m", "property": "relaxed structure and formation energy", "method": {"name": "r²SCAN", "program": "dft", "known_error": "On alloys and other crystals with few anions or none in our tests, it missed measured formation enthalpies by 0.05 eV per atom and volumes by 1.5% on average. Its competing phases and elements may have used one too. Put on one zero, their energies agreed within 0.13 meV per atom in nine of ten, but about one magnetic run in fifty ended in another state."}, "notes": ["A learned potential took the relaxation's first steps, and DFT finished it. No distortion of lower symmetry was looked for, except any that an order of spins or orbitals brings, so the crystal may be unstable against one.", "The hull is built from a list of measured and predicted phases of these elements, in the same method. Most of those were relaxed by a learned potential and then loosely by DFT, which in a few left the potential's cell as it was.", "In our tests the cohesive energies of 22 transition metals missed by 0.4 eV per atom on average, and a compound carries its elements' errors in proportion.", "The states at the Fermi level are averaged over about 0.1 eV.", "A label such as Ti1 counts that element's sites, in the structure's order.", "The formation energy is relative to ω-Ti (lower in r²SCAN than its usual form), α-Ga and graphite."], "values": {"formation_energy_eV_per_atom": -0.818, "energy_above_hull_meV_per_atom": 34, "cohesive_energy_eV_per_atom": 5.77, "band_gap_eV": 0.0, "states_at_fermi_level_per_eV_per_atom": 0.27, "unenhanced_sommerfeld_coefficient_mJ_per_K2_per_mol_of_atoms": 0.64, "density_g_per_cm3": 5.4, "volume_Å3_per_atom": 13.64, "magnetic_order": "none", "dimensions_of_bonding": 3, "is_polar": true, "nearest_neighbours_Å": {"Ti–C": 2.09, "Ti–Ga": 2.84}, "neighbours": {"Ti1": "3 C at 2.09 Å, 3 Ga at 2.84 Å and 9 Ti (3 at 2.89 and 6 at 3.06 Å)", "Ti2": "3 C at 2.12 Å, 3 Ga at 2.84 Å and 9 Ti (3 at 2.89 and 6 at 3.06 Å)", "Ga": "6 Ti at 2.84 Å and 6 Ga at 3.06 Å", "C": "6 Ti (3 at 2.09 and 3 at 2.12 Å) [CTi₆ octahedron, angles 87 to 94°]"}, "lowest_mixture_of_other_formulas": [{"formula": "Ti5Ga2C3", "space_group": "R-3m", "share_of_atoms": 0.833, "formation_energy_eV_per_atom": -0.896, "structure_is_by_analogy": true}, {"formula": "TiGa", "space_group": "P4/mmm", "share_of_atoms": 0.167, "formation_energy_eV_per_atom": -0.527, "structure_is_from": "the Materials Project"}], "energy_above_that_mixture_meV_per_atom": 17}, "structure": {"cell": {"a": 3.059, "c": 20.191}, "sites": [["Ti", "3a", 0, 0, 0], ["Ti", "3a", 0, 0, 0.22], ["Ga", "3a", 0, 0, 0.4434], ["C", "3a", 0, 0, 0.6112]], "relaxed_in": "r²SCAN", "before_relaxation": {"source": "a calculated one from the Alexandria database", "space_group": "R3m", "cell": {"a": 3.072, "c": 20.347}, "sites": [["Ti", "3a", 0, 0, 0], ["Ti", "3a", 0, 0, 0.2209], ["Ga", "3a", 0, 0, 0.4438], ["C", "3a", 0, 0, 0.6115]]}}, "notes_on_the_results": {"notes": ["Through its 3 C, each Ti shares edges with 3 Ti, and corners with 9 Ti (Ti–C–Ti 92 to 179°). That count leaves out Ga.", "The crystal lies 34 meV per atom above another structure of this formula, one from the Materials Project in space group P6_3/mmc. That structure has a formation energy of −0.852 eV per atom and 13.6 Å³ per atom, and is listed with 8 atoms in its primitive cell. On its own mesh of k-points, that structure's gap is zero in r²SCAN. The Materials Project or the COD lists a sample in that space group.", "No lower state came from starting with parallel spins."]}, "run_times": {"relaxation_and_ground_state": ["The learned potential PET-MAD, first guess at the structure, which DFT may not use (4 atoms): 7 s on 4 vCPUs (AMD EPYC).", "r²SCAN single point, 4 runs (4 atoms): from 6 s (722 k-points, light settings) to 11 s (722 k-points, spin-polarised, light settings) on 4 vCPUs (AMD EPYC), summing to 34 s.", "r²SCAN relaxation (4 atoms, 722 k-points, 5 steps): 10 s on 4 vCPUs (AMD EPYC).", "r²SCAN relaxation (4 atoms, 4,624 k-points, 5 steps): 15 s on 16 vCPUs (AMD EPYC).", "r²SCAN single point with band energies (4 atoms, 1,024 k-points, bands at 438 k-points): 14 s on 4 vCPUs (AMD EPYC).", "Together these used 8.3 vCPU-minutes."]}}